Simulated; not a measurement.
{"formula": "Mg2NiIn", "space_group": "P4/mmm", "property": "Bader charges", "method": {"name": "r²SCAN, with Bader's analysis of the density", "program": "our DFT code", "known_error": "In our tests on over 100 crystals, our DFT code's and VASP's mean charges of an element differed by 0.01 e in the median, and by about 0.3 e at most, in perchlorates, where our DFT code's match a calculation with all the electrons."}, "notes": ["A Bader charge is not an oxidation state: in a salt it's usually smaller, and in an alloy it also counts how the atoms share the space.", "Our own script averages the atoms' charges, and gives any maximum of the density on a bond between two like atoms of a non-metal or metalloid to those atoms.", "Electrons between the atoms, as in an electride, count as an atom's unless the density has a maximum there."], "structure": {"cell": {"a": 3.078, "c": 7.58}, "sites": [["Mg", "2g", 0, 0, 0.1969], ["Ni", "1c", 0.5, 0.5, 0], ["In", "1d", 0.5, 0.5, 0.5]], "relaxed_in": "r²SCAN", "starting_structure": "a calculated one from the Alexandria database"}, "values": {"mean_charges_e": {"Mg": 1.53, "Ni": -2.09, "In": -0.97}, "mean_basin_volumes_Å3": {"Mg": 6.4, "Ni": 27.5, "In": 31.6}}, "ground_state": {"method": "r²SCAN", "program": "our DFT code", "energy_above_hull_meV_per_atom": 54, "magnetic_order": "none"}, "notes_on_the_results": {"notes": ["The remaining notes are on the crystal's structure and ground state.", "Another structure of this formula, one from OQMD in space group P6_3/mmc, lies 51 meV per atom below the crystal."]}, "run_times": {"this_property": ["Our DFT code, r²SCAN single point with Bader charges (4 atoms, 2,904 k-points): 11 s on 4 vCPUs (AMD EPYC)."]}}